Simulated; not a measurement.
{"formula": "Cu2SnS3", "space_group": "Cmc2_1", "property": "lattice thermal conductivity", "of": {"temperature_K": 300}, "method": {"name": "the phonons' Boltzmann equation with three-phonon, four-phonon and isotope scattering but none by electrons, and wave-like tunnelling between branches, on forces from r²SCAN", "program": "The DFT code, phono3py 4.13 and FourPhonon 1.3, with our own scripts for the force constants", "known_error": "In our test of r²SCAN near 300 K on 44 crystals that are bonded in three dimensions, it lay typically 13% above single crystals' measured values and 50% above polycrystals', and one in ten was off by a factor of 2. None of those was a metal or a magnet, or held hydrogen."}, "notes": ["The crystal is taken as perfectly ordered, and any mixing of its elements on one kind of site, as in a solid solution, would usually lower the conductivity, and greatly if their masses differ widely.", "The conductivity is a mean over directions, for the perfect lattice as it is at 0 K, whether or not that survives to this temperature.", "The force constants were fitted to the forces in 118 randomly displaced supercells, without the long-range forces of Born charges, which need a gap.", "In r²SCAN the crystal has no gap, or one of under 0.1 eV. Heat that electrons carry, which is most of a good metal's, is left out, and so is their scattering of phonons. In our test, InAs, InSb and black phosphorus, whose calculated gaps are under 0.1 eV, came within 13% of their measured conductivities. Cu, TiC and θ-TaN came within 15% of the lattice's part in published calculations that have that scattering, but W was 4 times as high. Al was about 2 to 3.5 times as high as published even without it. TiN, HfN, TaC and NbC, which were checked for their high values, were 4 to 9 times as high as published lattice parts.", "The strongest bonds set the cubic forces' share, which says little of a loosely held atom.", "The carriers' medians are weighted by the heat that each mode carries, and that of the free path needn't be the product of the other two. These medians follow whichever modes still carry the heat, so more scattering can raise them.", "Branches are counted from the lowest at each wavevector.", "The phonons' mesh has 810 wavevectors, and a listed mode's share of the heat is that of all its equivalent wavevectors together. The modes nearest Γ also stand for the longer waves that the mesh misses, so their shares, and those of the lowest frequencies, depend on the mesh. The four-phonon rates are sampled at random, so the lifetime and share of a mode that is scattered mostly that way can be far off.", "Tunnelling between branches is in the conductivity, and is left out of the shares of the heat and of the medians.", "An element's sites are numbered in the order in which the structure lists them.", "The heat capacity and the diffusivity too are the vibrations' alone.", "The supercells' electrons are smeared by 0.2 eV, which weakens any anomaly that comes from the Fermi surface.", "Wavevectors q are in the reciprocal axes of the conventional cell.", "The values leave out spin–orbit coupling.", "The remaining notes are on the crystal's structure and ground state.", "r²SCAN puts Cu's and Ag's filled d levels too high, so such a compound's gap is typically 0.6 to 1.1 eV too narrow, and can close."], "structure": {"cell": {"a": 11.439, "b": 6.619, "c": 6.339}, "sites": [["Cu", "8b", 0.1693, 0.1645, 0], ["Sn", "4a", 0, 0.3158, 0.4817], ["S", "4a", 0, 0.3175, 0.8789], ["S", "8b", 0.1766, 0.1564, 0.3612]], "relaxed_in": "r²SCAN", "starting_structure": "a calculated one from the Alexandria database"}, "values": {"conductivity_W_per_m_K": 7.1, "conductivity_by_axis_W_per_m_K": {"a": 6.9, "b": 6.7, "c": 7.6}, "isotopically_pure_conductivity_W_per_m_K": 7.1, "conductivity_in_100_nm_grains_W_per_m_K": 3.2, "conductivity_by_axis_within_one_100_nm_grain_W_per_m_K": {"a": 3.2, "b": 3.0, "c": 3.5}, "frequency_below_which_heat_is_carried_in_100_nm_grains_cm-1": {"50%": 51, "90%": 96}, "percent_of_heat_by_the_lowest_three_branches_in_100_nm_grains": 66, "lattice_thermal_diffusivity_mm2_per_s": 3.7, "isochoric_heat_capacity_MJ_per_m3_K": 1.9, "heat_carriers": {"median_free_path_nm": 150, "median_speed_km_per_s": 2.2, "median_lifetime_ps": 60, "percent_of_heat_capacity_that_carries_half_the_heat": 0.51}, "frequency_below_which_heat_is_carried_cm-1": {"50%": 37, "90%": 78}, "percent_of_heat_by_frequency_cm-1": {"0 to 30": 35, "30 to 40": 26, "40 to 50": 13, "50 to 60": 8, "60 to 70": 6, "70 to 80": 3, "80 to 90": 3, "90 to 100": 2, "over 100": 4}, "percent_of_heat_by_branch": {"1": 31, "2": 30, "3": 22, "4": 3, "5": 2, "6": 1, "7 to 36": 11}, "modes_that_carry_the_most_heat": [{"branch": 3, "at": "q = (0, 0, 1/9)", "equivalent_wavevectors": 2, "frequency_cm-1": 31, "speed_km_per_s": 5.3, "lifetime_ps": 130, "percent_of_heat": 4.3}, {"branch": 3, "at": "q = (0, 1/9, 0)", "equivalent_wavevectors": 2, "frequency_cm-1": 27, "speed_km_per_s": 4.8, "lifetime_ps": 140, "percent_of_heat": 3.6}, {"branch": 3, "at": "q = (0, 1/9, 1/9)", "equivalent_wavevectors": 4, "frequency_cm-1": 39, "speed_km_per_s": 4.7, "lifetime_ps": 63, "percent_of_heat": 2.7}, {"branch": 3, "at": "q = (1/5, 0, 0)", "equivalent_wavevectors": 2, "frequency_cm-1": 29, "speed_km_per_s": 4.8, "lifetime_ps": 98, "percent_of_heat": 2.6}, {"branch": 3, "at": "q = (1/5, 0, 1/9)", "equivalent_wavevectors": 4, "frequency_cm-1": 39, "speed_km_per_s": 4.6, "lifetime_ps": 54, "percent_of_heat": 2.2}, {"branch": 2, "at": "q = (1/5, 1/9, 1/9)", "equivalent_wavevectors": 8, "frequency_cm-1": 27, "speed_km_per_s": 2.6, "lifetime_ps": 90, "percent_of_heat": 2.2}, {"branch": 1, "at": "q = (1/5, 1/9, 1/9)", "equivalent_wavevectors": 8, "frequency_cm-1": 23, "speed_km_per_s": 2.3, "lifetime_ps": 110, "percent_of_heat": 2.0}, {"branch": 3, "at": "q = (1/5, 1/9, 0)", "equivalent_wavevectors": 4, "frequency_cm-1": 39, "speed_km_per_s": 4.5, "lifetime_ps": 48, "percent_of_heat": 1.9}], "heat_capacity_weighted_anharmonic_linewidth_percent_of_frequency": 2.3, "cubic_forces_at_classical_thermal_displacements_percent_of_harmonic": 24, "four_phonon_percent_of_heat_carrying_phonons_scattering": 20, "tunnelling_percent_of_conductivity": 2}, "measured": ["Measured on Cu2SnS3 (phase not stated): thermal conductivity 2.8 W/(m K) (sample with excess S).", "Measured on Cu2SnS3 (phase not stated): thermal conductivity 2.8 W/(m K) (polycrystal, 298 K).", "Measured on Cu2SnS3 (Cc): thermal conductivity 2.38 W/(m K) (polycrystal, 94% dense, 323 K, less the electrons' part, laser flash).", "Measured on Cu2SnS3 (phase not stated): thermal conductivity 2.8 W/(m K) (sample with excess chalcogen)."], "ground_state": {"method": "r²SCAN", "program": "dft", "energy_above_hull_meV_per_atom": 30, "magnetic_order": "none"}, "notes_on_the_results": {"notes": ["The conductivity would be 26% higher without four-phonon scattering, and unchanged in the relaxation-time approximation.", "Our own correction for the longest sound waves, which phono3py's mesh samples poorly, gives 15% of the conductivity.", "The grains' walls are taken to scatter every phonon. The conductivity in grains includes 0.17 W/(m K) of tunnelling, which was calculated again with the walls' scattering added to the modes' widths. The values by axis within one grain include tunnelling.", "By the fitted force constants, the lowest optical mode at Γ is 53 cm⁻¹, moving the atoms mostly along a, with 43% of its kinetic energy on Cu, 35% on Sn and 22% on S (15% on S2); and the lowest mode of the waves that double the cell, at q = (0, 0, 1/2), is 45 cm⁻¹, moving the atoms mostly along a, with 43% of its kinetic energy on Cu, 33% on Sn and 24% on S (17% on S2). A mode can be low because its atoms are heavy, so these shares needn't show which atom is held most loosely.", "A separate calculation of its harmonic spectrum, by frozen waves, found no imaginary mode at its own wavevectors.", "The remaining notes are on the crystal's structure and ground state.", "Another structure of this formula, a measured one (COD 7246217) in space group Cc, lies 10 meV per atom below the crystal."]}, "run_times": {"this_property": ["Drawing of randomly displaced supercells: 2 s on 4 vCPUs (AMD EPYC).", "r²SCAN single point, 122 runs: from 11 s (36 atoms, 3×3×3 k-mesh) to 3.8 min (60 atoms, 72 k-points) on 16 vCPUs, summing to 86 min.", "phono3py and FourPhonon, phonon Boltzmann transport with three-phonon scattering and randomly sampled four-phonon processes, after a fit of force constants to given forces (12 atoms, 810 three-phonon q-points): 3.5 min on 16 vCPUs (AMD EPYC).", "Together these used 24 vCPU-hours."]}}